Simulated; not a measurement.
{"property": "binding of a point defect to a dislocation", "host": "SiC", "host_structure": "4H", "dislocation": "basal 90° Shockley partial", "burgers_vector": "1/3⟨1-100⟩, 1.78 Å long", "line": "⟨11-20⟩", "glide_plane": "(0001)", "core": "C core", "form": "glide set, with the single-period reconstruction, which in r²SCAN lies 0.08 eV/Å above the lowest form found", "defect": "interstitial F", "series": ["Interstitials at the basal 90° Shockley partial (C core; single period) in 4H-SiC, by defect", "Interstitial F at the dislocations of 4H-SiC, by dislocation"], "definition": "The defect's energy in the perfect crystal less that at its best place found at the core, each over the same cell without it, so that a positive value means attraction. The defect is defined by the atoms added and removed, and may take any shape. The main value has the Fermi level at the middle of each method's own gap, and on each side the charge that HSE06 makes stable there, among those found. The cores' own bands keep their filling.", "cell": "A periodic cell of 896 atoms, 12.3 Å long along the line, has two straight dislocations of opposite sign, joined by a ribbon of single Shockley stacking fault. Each lies 19 Å from the nearest other, and the cell was strained to cancel its mean stress, except along the line. The two cores are chemically unlike. One dislocation takes the defect.", "method": "Plane-wave PAW DFT in our DFT code, at 0 K, with no vibrations or spin–orbit coupling. Every run has a cutoff of 330 eV (the middle of its fade, and below the program's default for many elements) and Gaussian smearing of 0.01 eV. r²SCAN relaxed the structures, at its own lattice. The values in HSE06 and a dielectric-dependent r²SCAN hybrid (15.1% exact exchange, which is 1/ε∞ in r²SCAN) are single points on those. Each supercell's energy follows our DFT code's search for lower electronic states, magnetic ones included. The reference is a perfect supercell of 896 atoms with the same length along the line. Forces are under 0.02 eV/Å, at the k-point (¼, ¼, ¼). Charged cells have Kumagai and Oba's correction, with r²SCAN's static permittivity (a mean of 10.0), and the two cells are aligned by the potential at the atoms farthest from the cores. A charge counts only where our own test finds its carriers bound to the defect, and not spread through the cell or along a core. A carrier that only a hybrid's own relaxation would trap is missed.", "search": "At the core the learned potential PET-MAD made 96 relaxations, from unlike hollows and other places and from random leaps. At each charge of the main search another learned potential relaxed 76 starts. DFT relaxed 20 structures: the lowest of those, and at other charges its own lowest and some with a bond opened. The perfect crystal was searched likewise, with 12 in DFT.", "known_errors": "This kind of calculation missed its small check against measurements. In Si, r²SCAN binds neutral O 44% and neutral B 90% more strongly than measured, and neutral Au 53% more weakly, though measurements average over sites. A weaker check of sites, mostly against images of nitride alloys, passed with 9 of 10: in eight cases in GaN, AlN and diamond (four from one experiment) r²SCAN puts the solute on the observed side of the core, as its size alone would, and in GaN it picks the dislocation that gathers more Al, but not the one that gathers more Mg. Binding energies in other hosts, and the charge levels, are unchecked. In 15 repeats, a cell with 1.8 times the atoms changed r²SCAN's binding by 0.025 eV (3%) on average, and by up to 0.08 eV (20%) for a charged dopant in GaAs. In 5, a longer line changed it by 0.016 eV (1%) on average. In 29 random cases, two searches from different seeds, one twice as wide and neither with exchanges of atoms, gave main values within 0.05 eV in 25. For a vacancy and an interstitial in SiC they differed by 0.6 and 0.7 eV (19 and 66%). In 6 cases the energy at some charge differed by over 0.1 eV, so the other charges and the levels are less sure. On 67 bindings in 14 semiconductors, r²SCAN in VASP differed by 0.024 eV (2%) on average, and at most by 0.18 eV (43%), for Cu in InP. That leaves out five in which VASP ended in another spin state, and those in which it gave no value. In 58 tests of r²SCAN, PBEsol and RPBE on small cells, these settings gave forces within 0.5% of those at 600 eV with the default cores.", "doubts": ["Some of these results are doubtful; see the notes after them."], "charge": {"at_the_core": 2, "in_the_perfect_crystal": -1}, "binding_energy_eV": {"r²SCAN": 2.22, "HSE06": 2.61, "dielectric-dependent r²SCAN hybrid": 2.52}, "by_charge": {"+3": {"r²SCAN at the core": "2 Si at 1.76–1.77 Å, 0.0 μB", "r²SCAN in the perfect crystal": "not calculated"}, "+2": {"r²SCAN at the core": "2 Si at 1.76–1.77 Å, 1.0 μB", "r²SCAN in the perfect crystal": "not calculated"}, "+1": {"r²SCAN at the core": "2 Si at 1.73–1.79 Å, 0.0 μB", "r²SCAN in the perfect crystal": "1 C + 1 Si at 1.49–1.68 Å, 0.0 μB", "binding_eV": {"r²SCAN": 3.77, "HSE06": 3.72}}, "0": {"r²SCAN at the core": "1 Si at 1.58 Å, 1.0 μB", "r²SCAN in the perfect crystal": "1 Si + 1 C at 1.61–2.00 Å, 1.0 μB, and metastable, as freeing carriers to a band gains 0.51 eV"}, "−1": {"r²SCAN at the core": "4 Si at 1.84–2.27 Å, 0.0 μB", "r²SCAN in the perfect crystal": "3 Si + 6 C at 1.86–2.29 Å, 0.0 μB", "binding_eV": {"r²SCAN": 1.61, "HSE06": 1.59}}, "−3": {"r²SCAN at the core": "changes the other dislocation's bonds, probably by passing carriers to it", "r²SCAN in the perfect crystal": "not calculated"}}, "charge_levels": {"about": "Transitions between the charges that count, in eV above the perfect crystal's valence edge, so with no shallow, hydrogen-like ones. HSE06 has only the charges that r²SCAN makes stable in or near its gap, at the core or in the crystal. The core's are given only within the window in which the clean core stays neutral, as judged by the clean array's bands and by opening a bond to trap two carriers.", "r²SCAN": {"crystal's_gap": 2.61, "in_the_perfect_crystal": {"+1/−1": 0.52}, "window": [0.51, 2.07], "at_the_core": {"+3/+2": 0.73, "+2/+1": 1.32}, "binding_eV_with_the_Fermi_level_at_the_window's_ends": [4.8, 1.61]}, "HSE06": {"crystal's_gap": 3.14, "in_the_perfect_crystal": {"+1/−1": 0.96}, "window": [0.51, 2.61], "at_the_core": {"+3/+2": 1.14, "+2/+1": 1.69, "+1/−1": 2.02}, "binding_eV_with_the_Fermi_level_at_the_window's_ends": [5.53, 1.59]}}, "by_place": {"about": "r²SCAN's binding at each unlike place that it relaxed, with the charge −1 there and in the perfect crystal. It leaves out 1 where the defect didn't hold that charge or the other dislocation changed, which may be lower.", "columns": ["x from the core's middle (Å)", "y", "the clean site's volume (% over the crystal's)", "nearest atoms", "binding (eV)"], "rows": [[-2.4, 1.1, 1.6, "4 Si at 1.84–2.27 Å", 1.61], [-2.6, 0.4, 0.8, "1 C at 1.52 Å", 0.61], [-1.1, 0.8, 0.4, "1 Si at 1.58 Å", 0.4]]}, "structures_in_r²SCAN": {"about": "Of the main states. Atoms are given in Å from the guest, with z along the line, and at the core y normal to (0001). The crystal's nearest neighbours are 1.89 Å apart. An interstitial's clean site is the six nearest atoms of the clean cell. A Löwdin charge depends on its basis, and suits only a comparison of the two places.", "clean_core": {"period_ang": 3.08, "in_6.16_ang_of_line": {"rings_of_3_4_5_or_7_atoms": {"5": 2, "7": 6}, "atoms_without_their_four_usual_neighbours": {"C bonded to 1 C and 3 Si": 4}}, "shortest_and_longest_bonds_ang": {"Si–C": [1.82, 1.99], "C–C": [1.72, 1.72]}, "least_and_greatest_bond_angle_deg": [96, 134]}, "at_the_core": {"ang_from_the_core's_middle": 1.4, "side": "level with its middle", "clean_site's_Voronoi_volume_percent_over_the_crystal's": -1.8, "electron's_potential_energy_at_the_clean_site_over_the_far_atoms'_eV": -0.25, "nearest_atoms": "2 Si at 1.76–1.77 Å", "host_atoms_that_moved_over_0.3_bonds": 3, "Lowdin_charge_e": -0.39, "moment_added_to_the_cell_muB": 1.0, "charge_correction_eV": 0.28, "atoms": ["F 0.00 0.00 0.00", "Si -0.58 0.60 1.55", "Si -0.49 0.61 -1.59", "C 0.85 -0.32 -2.37", "Si 0.06 -2.67 0.02", "C 0.49 -0.29 2.64", "C -2.29 -0.07 1.47", "C 2.22 -0.31 -1.55", "C -2.21 -0.07 -1.61", "C 2.06 -0.27 1.88", "C -0.15 2.41 1.49", "Si 2.81 0.45 0.13", "C -0.13 2.42 -1.55", "Si -3.11 0.60 -0.07", "C -0.79 -2.73 -1.55", "C -0.81 -2.74 1.57", "Si -1.05 3.11 -0.03", "C 1.82 -2.76 0.08"]}, "in_the_perfect_crystal": {"nearest_atoms": "3 Si + 6 C at 1.86–2.29 Å", "host_atoms_that_moved_over_0.3_bonds": 0, "Lowdin_charge_e": -0.44, "moment_added_to_the_cell_muB": 0.0, "charge_correction_eV": 0.07, "atoms": ["F 0.00 0.00 0.00", "Si -0.88 -0.63 1.52", "Si -0.88 -0.63 -1.52", "Si 1.75 -0.63 0.00", "C -0.93 1.31 1.60", "C -0.93 1.31 -1.60", "C 1.85 1.31 0.00", "C 0.93 -1.33 1.61", "C 0.93 -1.33 -1.61", "C -1.87 -1.33 0.00", "Si 0.89 1.89 1.54", "Si 0.89 1.89 -1.54", "Si -1.78 1.89 0.00"]}}, "notes_on_the_results": {"doubts": ["With the guest taken out again, the dislocation relaxed up to 0.35 eV below the clean cell in r²SCAN. In every method such a fall is taken off the binding of each state whose core has changed in that way, which the main one's hasn't. A state that is only about halfway there is unsure by the whole fall, and a level includes any difference between its two charges' falls.", "Atoms over two bonds from the defect moved by up to 0.6 Å, so the core has shifted or been rebuilt, and the value holds for one defect in each 12 Å of line."]}, "run_times": ["r²SCAN relaxation of the host alone in the dipole's cell, with a search for lower electronic states, in our DFT code (896 atoms): 529 s on 32 vCPUs (AMD EPYC).", "a search of a defect's sites and shapes, with the learned potential PET-MAD, 2 runs (896 atoms): 357 to 370 s each on 16 vCPUs (AMD EPYC, Intel Xeon).", "r²SCAN relaxation of the defect in the dipole's cell, with a search for lower electronic states, in our DFT code, 20 runs (897 atoms): 536 to 6,462 s each on 32 vCPUs (AMD EPYC).", "relaxations with a learned potential, and not DFT, 11 runs (897 atoms): 17 to 44 s each on one shared H100.", "r²SCAN relaxation of the host after the guest has left, in the dipole's cell, with a search for lower electronic states, in our DFT code, 6 runs (896 atoms): 731 to 5,260 s each on 32 vCPUs (AMD EPYC).", "HSE06 single point of the defect in the dipole's cell, with a search for lower electronic states, in our DFT code, 4 runs (897 atoms): 60 to 62 s each on one H100.", "HSE06 single point of the host alone in the dipole's cell, with a search for lower electronic states, in our DFT code (896 atoms): 61 s on one H200.", "HSE06 single point of the host after the guest has left, in the dipole's cell, with a search for lower electronic states, in our DFT code (896 atoms): 1,578 s on 60 vCPUs (AMD EPYC).", "r²SCAN relaxation of carriers that the clean core traps, in the dipole's cell, with a search for lower electronic states, in our DFT code, 2 runs (896 atoms): 3,020 to 3,118 s each on 32 vCPUs (AMD EPYC).", "dielectric-dependent r²SCAN hybrid single point of the defect in the dipole's cell, with a search for lower electronic states, in our DFT code (897 atoms): 84 s on one H100.", "dielectric-dependent r²SCAN hybrid single point of the host alone in the dipole's cell, with a search for lower electronic states, in our DFT code (896 atoms): 83 s on one H100.", "r²SCAN relaxation of the host alone in the perfect supercell, with a search for lower electronic states, in our DFT code (896 atoms): 455 s on 32 vCPUs (AMD EPYC).", "r²SCAN relaxation of the defect in the perfect supercell, with a search for lower electronic states, in our DFT code, 12 runs (897 atoms): 499 to 1,559 s each on 32 vCPUs (AMD EPYC).", "HSE06 single point of the defect in the perfect supercell, with a search for lower electronic states, in our DFT code, 2 runs (897 atoms): 56 to 60 s each on one H200.", "HSE06 single point of the host alone in the perfect supercell, with a search for lower electronic states, in our DFT code (896 atoms): 61 s on one H200.", "dielectric-dependent r²SCAN hybrid single point of the defect in the perfect supercell, with a search for lower electronic states, in our DFT code (897 atoms): 84 s on one H200.", "dielectric-dependent r²SCAN hybrid single point of the host alone in the perfect supercell, with a search for lower electronic states, in our DFT code (896 atoms): 88 s on one H100."]}